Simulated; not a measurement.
{"formula": "HgTe", "space_group": "F-43m", "property": "the optical frequencies, with the atoms that move in each", "method": {"name": "lattice dynamics at Γ, starting from the crystal as relaxed in LAK", "program": "VASP 6.6.1", "run_in": "LAK", "as_run": ["VASP calculated the vibrations at Γ from displacements in LAK, for the relaxed crystal."], "in_general": "The harmonic frequencies at the zone centre of the primitive cell are calculated in the ground state's own method and magnetic order, for a metal or an insulator. They leave out the longitudinal shift, anharmonicity and the rest of the zone, so they can't show that a crystal is stable. Against 15 or more crystals' measurements, r²SCAN's and HSE06's highest frequency was typically 2 or 3% off, more if soft. Our DFT code gives the force constants, or VASP the forces on displaced atoms, from which our own scripts take them. The scripts impose the crystal's symmetry and the acoustic sum rule, and find the modes."}, "notes": ["VASP calculated the vibrations at Γ from displacements in LAK, for the relaxed crystal."], "structure": {"cell": {"a": 6.718}, "sites": [["Hg", "4a", 0, 0, 0], ["Te", "4c", 0.25, 0.25, 0.25]], "relaxed_in": "LAK", "starting_structure": "a measured one from the Crystallography Open Database"}, "values": {"lowest_optical_vibration_at_Γ_in_cm⁻¹": 83, "highest_vibration_at_Γ_without_the_longitudinal_shift_in_cm⁻¹": 83}, "notes_on_the_results": {"notes": ["Optical vibrations at Γ in cm⁻¹: 83 (×3). Its kinetic energy is 61% Te and 39% Hg.", "Each element's frequency in cm⁻¹, if one of its atoms moved in every primitive cell, all in step, with the other atoms held, as a root mean square over sites and directions: Hg 52 and Te 65. The root mean square of all the frequencies at Γ, with the three acoustic ones as zero, is 59 cm⁻¹."]}, "run_times": {"this_calculation": ["VASP, LAK forces in one displaced cell for Γ phonons, 2 runs (2 atoms, 14×14×14 k-mesh): 1.9 to 2.3 min each on 16 vCPUs (AMD EPYC)."]}}